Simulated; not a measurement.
{"formula": "Cu3AuS2", "space_group": "R-3m", "property": "elastic stiffness", "method": {"name": "r²SCAN, from the stresses under strains of about 1% with the atoms relaxed, at 0 K", "program": "dft", "known_error": "In our tests of r²SCAN on semiconductors and insulators without moments, the bulk modulus was typically 6% from the measured one (167 crystals), and the shear modulus 4%, mostly too high (57)."}, "notes": ["The constants are the independent ones, in Voigt's notation, with x along a and y in the plane of a and b.", "The values leave out spin–orbit coupling.", "The remaining notes are on the crystal's structure and ground state.", "r²SCAN puts Cu's and Ag's filled d levels too high, so such a compound's gap is typically 0.6 to 1.1 eV too narrow, and can close.", "With spin–orbit coupling a gap in r²SCAN is usually too narrow, so it needn't be nearer the real one than the gap without."], "values": {"bulk_modulus_GPa": null, "shear_modulus_GPa": null, "young_modulus_GPa": null, "poisson_ratio": null, "elastically_stable": null, "elastic_constants_GPa": {"C11": 75.6, "C12": 69.4, "C13": 74.3, "C33": 76.1, "C44": 2.8, "C14": -0.6}, "density_g_per_cm3": 5.99}, "structure": {"cell": {"a": 6.947, "c": 8.984}, "sites": [["Cu", "9d", 0.5, 0, 0.5], ["Au", "3b", 0, 0, 0.5], ["S", "6c", 0, 0, 0.244]], "relaxed_in": "r²SCAN", "starting_structure": "a calculated one from the Alexandria database"}, "ground_state": {"method": "r²SCAN", "program": "dft", "energy_above_hull_meV_per_atom": 99, "magnetic_order": "none"}, "notes_on_the_results": {"notes": ["No moduli are given, since a strain in the proportions ε₁ = ε₂ = −0.5, ε₃ = 1 costs too little to tell whether the crystal is mechanically stable.", "The remaining notes are on the crystal's structure and ground state.", "Another structure of this formula, one built by analogy in space group R32, lies 33 meV per atom below the crystal."]}, "run_times": {"this_property": ["r²SCAN relaxation in a fixed cell for the elastic constants, 5 runs (6 atoms, 175 k-points): from 7 s (1 step) to 34 s (3 steps) on 4 vCPUs (Intel Xeon), summing to 2.4 min."]}}